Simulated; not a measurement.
{"formula": "Ce3S4", "space_group": "I-43d", "property": "surface energy and work function", "of": {"face": "(2 1 1)", "terminations": ["half a plane of S, with S at 0.53 Å and Ce at 0.97 Å beneath it as cut", "half a plane of S, with S at 0.20 Å and Ce at 1.25 Å beneath it as cut"]}, "method": {"name": "r²SCAN on a slab", "program": "dft"}, "notes": ["The cut leaves half of one plane on each side, and a face that ends in a whole plane can have very different values.", "The cut breaks 21.7 Ce–S (2.91 to 3.12 Å) bonds per nm², for the two new faces together.", "The slab's two sides differ, so its energy and stress are their means, and any pair of numbers is in the order of the terminations.", "The slab is bare and stoichiometric. A learned potential (PET-OMat) chose its cut and starting positions, from which r²SCAN relaxed it, with its middle held.", "The remaining notes are on the crystal's structure and ground state.", "r²SCAN leaves the 4f electron of trivalent Ce at the Fermi level, which can make an insulator a metal. A partly filled 4f shell has several states in r²SCAN, and a calculation can end in one that is up to 0.1 eV per atom above the lowest.", "r²SCAN can give a metal moments that are too large, or that the real one lacks, and can choose the wrong order."], "caution": "Some of these results are doubtful; see the notes after them.", "structure": {"cell": {"a": 8.681}, "sites": [["Ce", "12a", 0.375, 0, 0.25], ["S", "16c", 0.074, 0.074, 0.074]], "relaxed_in": "r²SCAN", "starting_structure": "a calculated one from the Materials Project", "slab": {"atoms": 56, "thickness_A": 14.2, "surface_cell": {"a": 7.51, "b": 12.29, "gamma": 90.0}}}, "values": {"mean_surface_energy_J_per_m2": null, "work_function_eV": null}, "ground_state": {"method": "r²SCAN", "program": "dft", "energy_above_hull_meV_per_atom": 1, "magnetic_order": "ferromagnetic", "kind_of_order_is_decided_in_this_method": false}, "notes_on_the_results": {"notes": ["Those differ slightly, which adds to the error of any difference between the runs, and can by itself fail a check.", "The slab, or the cell that it's set against, may not have kept the crystal's state of spins and orbitals. So its figures are unreliable, and none is given as a value.", "The remaining notes are on the crystal's structure and ground state.", "The magnetic order is undecided, since an order that lay near or below parallel spins in rougher runs has no final run on this structure.", "A distortion to a lower symmetry shifts atoms by up to 0.02 Å, which is averaged out in the structure that is given."], "on_the_method": {"known_error": "None applies, since it gives no value."}}, "run_times": {"this_property": ["The learned potential PET-OMat, first guess at the structure, which DFT may not use (28 atoms): 12 s on 4 vCPUs (Intel Xeon).", "The learned potential PET-OMat, screening and relaxations of candidate slabs, 4 runs: from 52 s (at most 96 atoms, 1 face) to 99 s (at most 96 atoms, 7 faces) on 16 vCPUs, summing to 4.8 min.", "r²SCAN relaxation in a fixed cell, with its SCF unconverged, 8 runs (spin-polarised, cell with vacuum): from 22 min (28 atoms, 25 k-points) to 5.8 h (84 atoms, 9 k-points) on 16 vCPUs (AMD EPYC), summing to 31 h.", "r²SCAN relaxation in a fixed cell, unfinished (56 atoms, 15 k-points, spin-polarised, cell with vacuum): 5.0 h on 32 vCPUs (AMD EPYC).", "r²SCAN relaxation in a fixed cell, 3 runs (spin-polarised, cell with vacuum): from 6.7 min (28 atoms, 25 k-points, 7 steps) to 17 min (56 atoms, 15 k-points, 6 steps) on 16 vCPUs (AMD EPYC), summing to 38 min.", "r²SCAN single point, 3 runs (spin-polarised, cell with vacuum): from 6.8 min (28 atoms, 64 k-points) to 33 min (56 atoms, 40 k-points) on 16 vCPUs (AMD EPYC), summing to 58 min.", "r²SCAN single point, with its SCF unconverged, 3 runs (28 atoms, spin-polarised): from 41 min (384 k-points) to 84 min (400 k-points) on 16 vCPUs (AMD EPYC), summing to 3.4 h.", "r²SCAN single point, with its SCF unconverged, 2 runs (56 atoms, 192 k-points, spin-polarised): 2.3 to 4.3 h each on 32 vCPUs (AMD EPYC).", "r²SCAN single point, 3 runs (28 atoms, spin-polarised): from 68 min (384 k-points) to 4.7 h (400 k-points) on 32 vCPUs (Intel Xeon), summing to 7.4 h.", "r²SCAN single point, out of memory (56 atoms, 192 k-points, spin-polarised): 3 s on 32 vCPUs (AMD EPYC).", "r²SCAN relaxation in a fixed cell (28 atoms, 25 k-points, spin-polarised, cell with vacuum, 6 steps): 67 min on 32 vCPUs (AMD EPYC).", "r²SCAN relaxation in a fixed cell, out of memory, 3 runs (84 atoms, 9 k-points, spin-polarised, cell with vacuum): 3 to 4 s each on 32 vCPUs (AMD EPYC), summing to 10 s.", "Together these used 1227 vCPU-hours.", "These runs were for 8 cuts of its faces together."]}}